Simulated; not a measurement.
{"formula": "CsFe3(SeO3)2F6", "space_group": "P-3m1", "property": "relaxed structure and formation energy", "method": {"name": "r²SCAN+U (U = 2.5 eV on Fe)", "program": "dft", "known_error": "On oxides and halides with a U in our tests, it missed measured formation enthalpies by 0.03 eV per atom and volumes by 1% on average. Its competing phases and elements may have used any of our builds. Put on one zero, their energies agreed within 0.13 meV per atom in nine of ten, but about one magnetic run in fifty ended in another state."}, "notes": ["The hull is built from a list of measured and predicted phases of these elements, in the same method. Most of those were relaxed by a learned potential and then loosely by DFT, which in a few left the potential's cell as it was.", "The energies of the metals with a U, and of O₂, F₂ and Cl₂, each have a shift that is fitted to measured formation enthalpies.", "In our tests on fluorides of Cr and Co, the method favoured the metal's higher valence by about 0.2 eV per metal atom, which bears on the energy above the hull.", "A label such as Fe1 counts that element's sites, in the structure's order.", "Our list of phases has no other structure of this formula, so none was compared.", "In our tests on oxides, the gap in r²SCAN with a U missed measured ones by 0.5 eV on average, and was about as often too wide as too narrow.", "r²SCAN+U can choose the wrong magnetic order, or give one to a crystal that really has none."], "caution": "Some of these results are doubtful; see the notes after them.", "structure": {"cell": {"a": 5.48, "c": 10.598}, "sites": [["Cs", "1a", 0, 0, 0], ["Fe", "1b", 0, 0, 0.5], ["Fe", "2d", "1/3", "2/3", 0.2775], ["Se", "2d", "1/3", "2/3", 0.7436], ["O", "6i", 0.4917, 0.5083, 0.8202], ["F", "6i", 0.1667, 0.8333, 0.3947]], "relaxed_in": "r²SCAN+U (U = 2.5 eV on Fe)", "before_relaxation": {"source": "a calculated one from the Open Quantum Materials Database", "space_group": "P-3m1", "cell": {"a": 5.44, "c": 10.225}, "sites": [["Cs", "1a", 0, 0, 0], ["Fe", "1b", 0, 0, 0.5], ["Fe", "2d", "1/3", "2/3", 0.268], ["Se", "2d", "1/3", "2/3", 0.7506], ["O", "6i", 0.4933, 0.5067, 0.8337], ["F", "6i", 0.1668, 0.8332, 0.3911]]}}, "values": {"formation_energy_eV_per_atom": -1.986, "energy_above_hull_meV_per_atom": 0, "band_gap_eV": 2.61, "gap_is_direct": false, "least_direct_gap_eV": 2.82, "density_g_per_cm3": 4.03, "volume_Å3_per_atom": 15.31, "magnetic_order": "ferrimagnetic", "kind_of_order_is_decided_in_this_method": false, "net_moment_μB_per_formula_unit": 5.0, "dimensions_of_bonding": 3, "is_polar": false, "nearest_neighbours_Å": {"Se–O": 1.71, "Fe–F": 1.94, "Fe–O": 1.96, "Cs–O": 3.34}, "neighbours": {"Cs": "12 O at 3.34 Å", "Fe1": "6 F at 1.94 Å [FeF₆ octahedron]", "Fe2": "3 O at 1.96 Å and 3 F at 2.01 Å [FeO₃F₃ octahedron, angles 86 to 95°]", "Se": "3 O at 1.71 Å [SeO₃ trigonal pyramid]", "O": "1 Se at 1.71 Å, 1 Fe at 1.96 Å (Se–O–Fe 120°) and 2 Cs at 3.34 Å", "F": "2 Fe at 1.94 and 2.01 Å (177° apart)"}, "shortest_distances_of_other_pairs_Å": {"Fe–Fe": 3.95}, "lowest_mixture_of_other_formulas": [{"formula": "Fe(SeO3)F", "space_group": "P2_1/c", "share_of_atoms": 0.667, "formation_energy_eV_per_atom": -1.526, "structure_is_from": "the Materials Project"}, {"formula": "CsFeF4", "space_group": "P4/nmm", "share_of_atoms": 0.333, "formation_energy_eV_per_atom": -2.847, "structure_is_from": "the Materials Project"}], "energy_above_that_mixture_meV_per_atom": -20}, "notes_on_the_results": {"notes": ["DFT reaches this structure both by itself and after a learned potential has taken the relaxation's first steps. No distortion of lower symmetry was looked for, except any that an order of spins or orbitals brings, so the crystal may be unstable against one.", "Through its 6 F, Fe1 shares corners with 6 Fe (Fe–F–Fe 177°). Through its 3 O and 3 F, Fe2 shares corners with 3 Fe (Fe–F–Fe 177°) and 3 Se. Through its 3 O, Se shares corners with 3 Fe. That count leaves out Cs.", "The formation energy is relative to bcc Cs, Fe's fitted energy, trigonal Se, O₂'s fitted energy and F₂'s fitted energy.", "The magnetic order is undecided, since the lowest states are too close to rank with confidence.", "Occupations of the d shells' natural orbitals, out of 1 for each spin, with U = 2.5 eV on Fe: Fe1, majority 0.99 × 5 and minority 0.20 × 2, 0.08 × 3; Fe2, majority 1.00 × 2, 0.99 × 3 and minority 0.22 × 2, 0.09 × 2, 0.08.", "The band gap runs from the top of the valence bands at Γ in the minority spin to the bottom of the conduction bands at Γ in the other. The least direct gap within one spin lies at M."]}, "run_times": {"relaxation_and_ground_state": ["r²SCAN+U single point, 7 runs (18 atoms, spin-polarised): from 12 s (75 k-points, light settings) to 26 s (75 k-points) on 4 vCPUs (AMD EPYC), summing to 2.4 min.", "r²SCAN+U single point, 10 runs (spin-polarised): from 10 s to 20 s (both of those: 36 atoms, 36 k-points, light settings) on 16 vCPUs (AMD EPYC), summing to 2.4 min.", "r²SCAN+U relaxation, 4 runs (spin-polarised): from 12 s (18 atoms, 75 k-points, 7 steps) to 25 s (36 atoms, 36 k-points, 6 steps) on 16 vCPUs (AMD EPYC), summing to 63 s.", "r²SCAN+U single point (18 atoms, 75 k-points, light settings): 19 s on 4 vCPUs (AMD EPYC).", "r²SCAN+U single point with band energies, 2 runs (18 atoms, 196 k-points, spin-polarised): 17 s (bands at 19 k-points) and 21 s (bands at 53 k-points) on 16 vCPUs (AMD EPYC).", "Together these used 76 vCPU-minutes."]}}